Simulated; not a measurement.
{"formula": "Na2CaUSe4", "space_group": "P2/m", "property": "altermagnetism and spin splitting", "method": {"name": "r²SCAN+rVV10", "program": "dft", "known_error": "Its classing of a given order agreed with a second analysis for all 137 antiferromagnets in our tests, so it is as sure as the calculated order and structure."}, "notes": ["These values belong to the calculated collinear order, which may well not be the real one, and another order would have others.", "In the calculated order, spins are parallel out to 7.20 Å, and opposed in all of the U–U pairs at 7.22 Å and in 3/5 at 8.35 Å. The real crystal's pattern can be another.", "The values leave out spin–orbit coupling.", "The remaining notes are on the crystal's structure and ground state.", "A partly filled 5f shell has several states in r²SCAN, and a calculation can end in one that is up to 0.1 eV per atom above the lowest, with another gap and another ranking of the magnetic orders.", "The moments on uranium are the spins alone, without the orbital moment, which opposes the spin and is usually as large or larger. The real moments on uranium, and their order, may be quite different, or they may vanish.", "r²SCAN puts the filled 5f levels of uranium too high and the empty ones too low, so the real gap may be much wider than r²SCAN's.", "r²SCAN+rVV10 can choose the wrong magnetic order, or give one to a crystal that really has none."], "caution": "The crystal's structure or ground state is in some doubt; see the notes after the results.", "values": {"is_altermagnet": false, "largest_spin_moment_within_a_sphere_μB": 2.0}, "structure": {"cell": {"a": 7.202, "b": 4.208, "c": 7.219, "beta": 109.15}, "sites": [["Na", "1a", 0, 0, 0], ["Na", "1e", 0.5, 0.5, 0], ["Ca", "1f", 0, 0.5, 0.5], ["U", "1g", 0.5, 0, 0.5], ["Se", "2m", 0.2575, 0, 0.7328], ["Se", "2n", 0.2621, 0.5, 0.2646]], "relaxed_in": "r²SCAN+rVV10", "starting_structure": "a calculated one from the Alexandria database"}, "ground_state": {"method": "r²SCAN+rVV10", "program": "dft", "energy_above_hull_meV_per_atom": 11, "magnetic_order": "antiferromagnetic", "kind_of_order_is_decided_in_this_method": false}, "notes_on_the_results": {"notes": ["It isn't an altermagnet, since a translation takes one spin's atoms to the other's, which makes the two spins' bands the same at every k-point. None of the orders that were searched is one.", "The remaining notes are on the crystal's structure and ground state.", "The magnetic order is undecided, since the lowest states are too close to rank with confidence."]}}